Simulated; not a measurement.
{"material": "amorphous SiO₂/largely crystalline HfO₂ with an oxide layer of 75% B and 25% Pm", "family": "dipole layers between amorphous silica and largely crystalline hafnia", "design": {"dopant": "B", "codopant": "Pm", "share": 25}, "added_cations_1e14_per_cm2": {"B": 5.44, "Pm": 1.81}, "method": "Learned potentials made this structure. NEP89 quenched the two films, and PET-MAD relaxed them, and then, with every mass set to 25 u, melted the middle of the stack at 5000 K, held it at 3200 K for 4.5 ps, cooled it to 1400 K in 9 ps and then to 100 K, and relaxed it. r²SCAN in our DFT code at 500 eV (PAW, Γ point, dipole correction) then relaxed it for up to 12 steps, towards 0.12 eV/Å. Atoms tagged 0 stayed where the potentials put them, and those tagged 2 moved as one body. The undoped stacks' and crystalline oxides' values were calculated beforehand in our DFT code, with the same PAW files. A threshold shift is the vacuum step of a blank, which is the same stack with a layer of HfO₂, less this stack's. The learned potential is poor for open 4f shells, so it melted La in place of Pm, and only the DFT relaxation tells the two apart. There Pm is trivalent, with its 4f electrons held in the core, so their levels are left out of the gap.", "check_against_measurements": "This method missed its check: for six elements, differences between mean shifts were 0.32 V off, where 0.25 was allowed and predicting no change gives 0.44. That supports a large change's direction, and not its size. The other quantities are unchecked. No measured shift was compared for B. No measured shift was compared for Pm.", "limits": "There is no silicon channel, gate metal or fixed charge, and the layer was put at the interface by hand. The potentials have no explicit long-range electrostatics. PET-MAD's energies favour large dipoles more than r²SCAN's do, so it probably exaggerates differences between layers. The slab's free faces can set its gap. The melt's height is fixed by an assumed volume for each oxide, which the added thickness mostly repeats.", "note": "This is one small glass. Its step scatters from glass to glass by 0.6 to 1.2 V, depending on the layer, so only the mean of many is a prediction. A state's shares are as our DFT code divides it among the atoms, and another division would give other shares.", "caution": "Some of these results are doubtful; see the notes after them.", "zero_of_the_shifts": "The blank only adds HfO₂ to HfO₂, which should shift nothing, yet its vacuum step lies 0.26 ± 0.05 V from that of the stack with no layer, for an unknown cause. So the zero of these shifts is unsure by about that much, and those from the blank were mostly more negative than the measured ones.", "threshold_shift_of_all_cells_V": {"mean": -0.311, "standard_error": 0.077, "cells": 128, "mean_from_the_stack_with_no_layer": -0.047}, "r2SCAN": {"vacuum_step_hafnia_less_silica_eV": -0.408, "slab_gap_eV": 3.834, "highest_filled_state_shares": {"O": 0.94, "Si": 0.0, "Hf": 0.06, "B": 0.0, "Pm": 0.0}, "lowest_empty_state_shares": {"O": 0.61, "Si": 0.35, "Hf": 0.0, "B": 0.01, "Pm": 0.02}, "threshold_shift_V": -0.326, "largest_force_left_eV_per_angstrom": 0.1, "dopants": {"B": {"effective_coordination_number": 2.93, "oxygen_bond_angstrom": 1.371, "share_of_its_oxygens_on_Si": 0.33, "share_of_its_oxygens_on_Hf": 0.61}, "Pm": {"effective_coordination_number": 5.21, "oxygen_bond_angstrom": 2.354, "share_of_its_oxygens_on_Si": 0.64, "share_of_its_oxygens_on_Hf": 0.27}}, "Si_O_Si_bridges": 43, "oxygens_on_one_Si": 10, "O_O_bonds": 0}, "structure_from_the_learned_potentials": {"cell_angstrom": [10.5, 10.5, 29.0], "elements": "O O Si O O O O O O O Si O O O Si Si O O Si Si O O Si Si O O Si O Si Si O Si Si Si Si Si O Si Si O Si O Si O O O O O Si O O O O O O Si O O O O O O O Si O O Si O O O O O O Hf Hf Hf O O O Hf O O O O O Hf O O O Hf Hf Hf O O O Hf O O O O O Hf O O O O O O O Hf O O O O Hf O Hf O O Hf Hf O O O Hf O O O O O Hf O Hf Hf Hf Hf O Hf O O O Hf O Hf B O B B Pm Pm O O O O B B O B O O O O O O", "tags": "10100010110100101111011010000011100011111111101011110000100000100001011122112221211122111112122221211212212122121111121221112222222111121112222111111111111111111111", "positions_angstrom": [[8.613, 8.845, 10.112], [10.096, 2.97, 6.174], [1.3, 9.862, 11.262], [10.276, 7.886, 8.297], [8.275, 9.634, 7.654], [0.673, 5.413, 7.416], [8.351, 4.663, 10.74], [6.567, 9.819, 5.509], [1.094, 6.29, 9.853], [0.639, 0.669, 11.988], [7.968, 6.648, 6.523], [7.652, 5.059, 13.277], [10.433, 0.871, 7.719], [6.603, 4.826, 8.515], [8.711, 5.672, 12.282], [10.237, 1.318, 6.164], [2.005, 5.351, 12.165], [2.529, 2.644, 15.343], [9.59, 1.111, 12.203], [1.632, 5.001, 10.643], [8.426, 7.992, 5.667], [3.726, 2.313, 11.258], [5.331, 6.948, 11.86], [3.906, 7.888, 8.073], [3.845, 7.449, 11.549], [9.047, 0.356, 5.54], [1.273, 0.52, 8.55], [5.052, 3.951, 6.694], [8.095, 9.594, 6.041], [8.754, 8.41, 8.606], [6.19, 3.013, 10.698], [4.315, 9.084, 11.004], [3.151, 2.69, 9.795], [2.573, 0.771, 6.01], [4.541, 2.48, 7.144], [5.128, 10.182, 6.174], [2.863, 9.782, 11.46], [3.869, 9.414, 15.319], [9.23, 8.675, 11.575], [1.36, 5.646, 14.395], [6.609, 4.492, 10.145], [5.942, 8.46, 11.542], [5.249, 1.774, 11.517], [2.816, 4.281, 9.821], [5.74, 1.661, 13.058], [2.347, 10.496, 7.445], [5.601, 4.334, 14.156], [4.578, 6.407, 7.924], [9.545, 3.458, 10.19], [0.452, 3.885, 10.77], [5.921, 5.725, 10.914], [9.146, 2.037, 10.869], [7.896, 7.128, 8.092], [5.435, 1.147, 6.856], [3.135, 2.264, 6.348], [9.962, 4.317, 7.136], [8.749, 10.111, 12.272], [4.354, 2.448, 8.751], [2.32, 7.533, 7.834], [6.473, 6.124, 6.166], [8.878, 5.3, 6.413], [1.109, 0.936, 5.329], [4.172, 8.722, 9.422], [0.96, 6.769, 8.31], [9.624, 3.639, 8.583], [4.681, 8.892, 7.059], [5.628, 5.337, 7.317], [1.858, 1.843, 9.311], [3.78, 10.468, 5.25], [0.337, 8.605, 11.742], [3.233, 0.424, 15.537], [0.949, 9.942, 9.675], [5.675, 5.689, 21.739], [6.93, 2.187, 23.32], [9.54, 2.036, 15.579], [5.649, 5.846, 19.671], [8.398, 5.691, 21.926], [5.676, 2.188, 21.738], [5.638, 0.438, 23.695], [3.153, 7.454, 17.907], [5.636, 7.444, 23.695], [3.479, 9.543, 18.524], [8.388, 0.552, 16.268], [9.706, 0.451, 20.08], [0.383, 3.94, 23.687], [9.514, 7.44, 22.214], [7.203, 5.382, 18.501], [6.892, 7.598, 19.784], [4.797, 3.972, 20.161], [8.314, 7.287, 18.421], [8.415, 0.488, 18.227], [6.932, 9.186, 23.32], [5.233, 0.182, 11.07], [3.15, 2.19, 21.935], [5.678, 9.184, 21.737], [9.512, 3.939, 22.213], [0.384, 0.439, 23.688], [7.302, 2.318, 18.871], [8.4, 9.188, 21.927], [9.802, 2.092, 18.004], [5.201, 3.494, 17.626], [4.262, 7.442, 22.225], [9.622, 5.727, 18.022], [8.079, 7.438, 23.744], [2.824, 3.94, 23.747], [4.287, 7.38, 20.079], [5.636, 3.942, 23.696], [1.627, 3.894, 19.254], [8.077, 3.94, 23.739], [1.675, 9.188, 23.32], [9.723, 7.398, 20.086], [0.382, 7.439, 23.688], [4.256, 5.642, 18.186], [10.198, 5.394, 12.717], [0.63, 5.663, 19.343], [7.927, 3.244, 16.218], [0.528, 2.315, 19.604], [0.426, 5.684, 21.731], [4.678, 0.464, 20.252], [1.676, 5.687, 23.319], [6.931, 5.69, 23.32], [1.62, 7.63, 19.279], [3.67, 1.459, 18.253], [6.655, 10.234, 18.618], [9.513, 0.44, 22.215], [3.148, 9.192, 21.935], [2.824, 0.44, 23.75], [3.148, 5.691, 21.933], [0.423, 2.187, 21.733], [8.079, 0.438, 23.742], [4.264, 0.44, 22.226], [9.436, 9.125, 18.223], [1.727, 4.574, 15.977], [0.353, 9.182, 19.644], [5.358, 9.152, 19.594], [4.264, 3.942, 22.223], [9.255, 1.857, 13.557], [5.323, 2.217, 19.363], [3.805, 4.633, 16.14], [0.425, 9.185, 21.733], [8.396, 2.189, 21.926], [1.677, 2.189, 23.319], [2.822, 7.44, 23.748], [8.491, 3.846, 17.971], [2.993, 0.346, 18.652], [4.275, 9.346, 13.766], [2.118, 1.334, 15.49], [6.318, 5.288, 13.646], [4.996, 2.631, 15.376], [6.389, 9.904, 13.477], [5.238, 7.939, 17.745], [5.811, 6.563, 13.354], [3.046, 8.256, 16.07], [1.75, 5.935, 17.482], [1.037, 5.486, 13.121], [6.076, 8.451, 16.783], [0.005, 3.721, 16.204], [4.41, 4.571, 17.343], [8.553, 7.284, 12.111], [7.354, 8.023, 16.739], [1.671, 0.434, 19.177], [0.833, 0.984, 15.59], [9.681, 3.911, 20.009], [5.505, 9.388, 15.884]]}, "structure_after_r2SCAN": {"cell_angstrom": [10.5, 10.5, 29.0], "elements": "O O Si O O O O O O O Si O O O Si Si O O Si Si O O Si Si O O Si O Si Si O Si Si Si Si Si O Si Si O Si O Si O O O O O Si O O O O O O Si O O O O O O O Si O O Si O O O O O O Hf Hf Hf O O O Hf O O O O O Hf O O O Hf Hf Hf O O O Hf O O O O O Hf O O O O O O O Hf O O O O Hf O Hf O O Hf Hf O O O Hf O O O O O Hf O Hf Hf Hf Hf O Hf O O O Hf O Hf B O B B Pm Pm O O O O B B O B O O O O O O", "tags": "10100010110100101111011010000011100011111111101011110000100000100001011122112221211122111112122221211212212122121111121221112222222111121112222111111111111111111111", "positions_angstrom": [[8.595, 8.863, 10.102], [10.096, 2.97, 6.174], [1.252, 9.877, 11.23], [10.276, 7.886, 8.297], [8.275, 9.634, 7.654], [0.673, 5.413, 7.416], [8.327, 4.678, 10.727], [6.567, 9.819, 5.509], [1.06, 6.271, 9.846], [0.595, 0.695, 11.94], [7.968, 6.648, 6.523], [7.65, 5.105, 13.278], [10.433, 0.871, 7.719], [6.603, 4.826, 8.515], [8.685, 5.739, 12.286], [10.237, 1.318, 6.164], [2.0, 5.352, 12.132], [2.46, 2.894, 15.059], [9.552, 1.158, 12.132], [1.599, 4.975, 10.628], [8.426, 7.992, 5.667], [3.711, 2.331, 11.263], [5.29, 6.954, 11.861], [3.906, 7.888, 8.073], [3.805, 7.446, 11.535], [9.047, 0.356, 5.54], [1.273, 0.52, 8.55], [5.052, 3.951, 6.694], [8.095, 9.594, 6.041], [8.754, 8.41, 8.606], [6.177, 3.023, 10.701], [4.278, 9.082, 11.033], [3.146, 2.686, 9.793], [2.573, 0.771, 6.01], [4.541, 2.48, 7.144], [5.128, 10.182, 6.174], [2.816, 9.812, 11.372], [3.788, 9.646, 15.001], [9.19, 8.716, 11.577], [1.323, 6.057, 14.262], [6.594, 4.504, 10.152], [5.906, 8.464, 11.542], [5.233, 1.796, 11.519], [2.78, 4.266, 9.794], [5.702, 1.647, 13.066], [2.347, 10.496, 7.445], [5.531, 4.216, 13.815], [4.578, 6.407, 7.924], [9.512, 3.465, 10.181], [0.421, 3.861, 10.78], [5.897, 5.745, 10.893], [9.102, 2.014, 10.765], [7.896, 7.128, 8.092], [5.435, 1.147, 6.856], [3.135, 2.264, 6.348], [9.962, 4.317, 7.136], [8.698, 10.163, 12.256], [4.354, 2.448, 8.751], [2.32, 7.533, 7.834], [6.473, 6.124, 6.166], [8.878, 5.3, 6.413], [1.109, 0.936, 5.329], [4.179, 8.716, 9.427], [0.96, 6.769, 8.31], [9.624, 3.639, 8.583], [4.681, 8.892, 7.059], [5.628, 5.337, 7.317], [1.864, 1.827, 9.316], [3.78, 10.468, 5.25], [0.293, 8.631, 11.739], [3.184, 0.683, 15.138], [0.893, 9.935, 9.645], [5.556, 6.044, 21.456], [6.811, 2.542, 23.037], [9.492, 2.335, 15.414], [5.557, 6.198, 19.397], [8.28, 6.046, 21.642], [5.557, 2.542, 21.455], [5.519, 0.793, 23.412], [3.078, 7.772, 17.663], [5.518, 7.799, 23.411], [3.367, 9.885, 18.243], [8.285, 0.875, 16.064], [9.61, 0.801, 19.806], [0.264, 4.294, 23.404], [9.396, 7.794, 21.93], [7.12, 5.736, 18.264], [6.787, 7.972, 19.487], [4.687, 4.321, 19.858], [8.23, 7.632, 18.156], [8.297, 0.837, 18.009], [6.813, 9.541, 23.037], [5.231, 0.205, 11.064], [3.032, 2.545, 21.651], [5.56, 9.539, 21.454], [9.394, 4.294, 21.929], [0.265, 0.794, 23.404], [7.227, 2.664, 18.672], [8.281, 9.543, 21.643], [9.714, 2.428, 17.736], [5.2, 3.786, 17.326], [4.144, 7.797, 21.942], [9.547, 6.072, 17.752], [7.961, 7.792, 23.46], [2.706, 4.294, 23.464], [4.172, 7.719, 19.764], [5.518, 4.296, 23.412], [1.539, 4.223, 19.026], [7.959, 4.294, 23.456], [1.556, 9.543, 23.037], [9.62, 7.746, 19.807], [0.264, 7.794, 23.404], [4.275, 5.975, 17.821], [10.193, 5.492, 12.625], [0.533, 6.001, 19.089], [7.951, 3.611, 16.002], [0.446, 2.647, 19.338], [0.307, 6.038, 21.448], [4.515, 0.824, 19.962], [1.558, 6.042, 23.036], [6.813, 6.044, 23.037], [1.51, 7.977, 18.995], [3.596, 1.788, 17.899], [6.486, 10.651, 18.313], [9.394, 0.795, 21.931], [3.029, 9.547, 21.651], [2.705, 0.795, 23.466], [3.03, 6.046, 21.65], [0.304, 2.542, 21.449], [7.96, 0.793, 23.459], [4.145, 0.795, 21.942], [9.319, 9.474, 17.977], [1.726, 4.876, 15.759], [0.264, 9.533, 19.361], [5.244, 9.524, 19.308], [4.146, 4.296, 21.94], [9.226, 2.024, 13.404], [5.233, 2.556, 19.089], [3.807, 4.866, 15.821], [0.306, 9.539, 21.449], [8.277, 2.543, 21.643], [1.558, 2.544, 23.036], [2.704, 7.794, 23.464], [8.384, 4.196, 17.779], [2.901, 0.693, 18.347], [4.225, 9.396, 13.481], [2.041, 1.582, 15.198], [6.27, 5.244, 13.539], [4.768, 2.758, 15.226], [6.352, 9.991, 13.319], [5.146, 8.321, 17.472], [5.764, 6.54, 13.344], [2.958, 8.545, 15.816], [1.724, 6.214, 17.271], [1.022, 5.673, 13.031], [5.994, 8.795, 16.511], [0.045, 3.999, 15.906], [4.433, 4.877, 17.017], [8.49, 7.346, 12.118], [7.268, 8.363, 16.457], [1.584, 0.803, 18.886], [0.781, 1.213, 15.387], [9.586, 4.261, 19.727], [5.425, 9.713, 15.58]]}, "notes_on_the_results": {"known_limit": "Where our DFT code holds a lanthanide's 4f shell in the core, it uses pslibrary's PAW files with an added f projector. That projector was set by agreement with VASP, so a repeat in VASP isn't wholly independent. "}, "run_times": ["melt and quench of 2 cells with the learned potential PET-MAD, 64 runs (164 atoms): 3,337 to 7,454 s each on 4 vCPUs (AMD EPYC).", "r²SCAN relaxation in our DFT code, 128 runs (164 atoms): 127 to 736 s each on 16 vCPUs (AMD EPYC, Intel Xeon).", "HSE06 single point in our DFT code, 4 runs (164 atoms): 388 to 731 s each on 16 vCPUs (AMD EPYC, Intel Xeon)."]}